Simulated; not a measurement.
{"material": "amorphous Sb₃₃Ge₁₄Te₅₃", "nominal_atomic_percent": {"Ge": 14.0, "Sb": 33.0, "Te": 53.0}, "how_its_cells_were_made": "A learned potential (a NEP) cooled 6 melts of about 100 atoms (starting temperature 1200 K) at 0.7 to 6.3 K/ps, under 0.3 GPa, and another, PET-MAD, annealed them. VASP, in r²SCAN+rVV10 without spin, then relaxed each glass's atoms and volume at 0 K. The melts were cooled under a load, which was chosen to bring six trial glasses near their measured densities. So fast a quench leaves more disorder than a real glass has, and the composition may really crystallise or unmix.", "remarks": ["Some of these results are doubtful; see the notes after them."], "cell": "Number 1 of 5. One cell's values scatter about the glass's.", "atoms_in_the_cell": {"Ge": 14, "Sb": 32, "Te": 52}, "structure": {"method": "A learned potential's quench, last relaxed in r²SCAN+rVV10 by our DFT code.", "cubic_cell_side_angstrom": 14.889, "positions_angstrom": {"Ge": [[13.75, 6.64, 4.21], [14.06, 12.9, 3.49], [10.06, 12.26, 2.93], [11.65, 10.14, 8.11], [14.59, 2.55, 1.48], [4.79, 13.4, 5.92], [6.65, 8.18, 0.62], [11.12, 5.58, 6.68], [1.25, 5.81, 14.05], [1.71, 14.42, 0.7], [13.22, 6.98, 1.71], [9.78, 14.6, 5.93], [8.44, 7.2, 12.46], [14.05, 12.43, 8.4]], "Sb": [[2.98, 4.64, 3.87], [11.17, 14.55, 11.12], [6.03, 3.55, 1.58], [9.47, 3.18, 13.0], [1.68, 12.66, 12.26], [13.91, 8.02, 11.46], [4.3, 10.68, 14.34], [6.28, 14.72, 3.98], [13.97, 1.66, 7.4], [6.96, 0.46, 11.23], [8.11, 4.13, 5.02], [7.88, 0.92, 7.6], [3.35, 9.66, 7.68], [2.07, 13.7, 5.97], [11.05, 8.7, 1.51], [1.15, 4.11, 10.4], [7.87, 4.68, 9.39], [2.22, 1.37, 10.78], [11.69, 10.27, 3.87], [0.28, 9.75, 3.66], [2.64, 9.9, 12.03], [3.74, 5.7, 8.8], [8.04, 11.91, 9.19], [4.58, 9.12, 3.73], [10.97, 10.48, 12.4], [11.7, 13.32, 14.88], [9.38, 1.87, 10.37], [14.64, 7.13, 7.12], [5.1, 3.96, 12.71], [11.6, 3.55, 3.26], [2.0, 1.34, 7.66], [4.35, 0.14, 0.29]], "Te": [[10.44, 2.92, 6.31], [6.33, 6.62, 10.72], [7.99, 6.0, 0.07], [6.88, 9.71, 13.41], [12.82, 10.7, 0.51], [13.38, 13.64, 5.98], [4.06, 1.91, 3.08], [11.52, 7.77, 13.06], [1.56, 7.58, 9.35], [10.68, 6.12, 3.96], [0.25, 8.03, 0.13], [2.04, 4.11, 1.05], [1.27, 11.89, 0.06], [5.42, 12.9, 1.97], [2.84, 2.36, 13.44], [10.07, 5.45, 11.05], [8.26, 12.87, 11.84], [11.82, 14.32, 2.73], [13.78, 0.05, 9.79], [14.19, 4.01, 4.43], [7.31, 9.42, 2.84], [13.63, 4.02, 8.97], [5.62, 14.2, 8.31], [1.66, 7.31, 4.41], [8.26, 12.65, 4.81], [9.57, 9.55, 10.01], [8.59, 6.42, 7.28], [4.71, 2.72, 10.14], [6.08, 2.72, 6.41], [14.3, 4.67, 12.54], [12.52, 4.63, 0.66], [10.07, 9.32, 6.0], [14.52, 9.92, 6.46], [0.86, 0.15, 3.11], [9.01, 12.64, 0.57], [5.64, 5.66, 3.49], [4.7, 10.21, 10.14], [2.64, 11.3, 3.41], [4.96, 7.38, 6.88], [3.37, 6.35, 12.57], [10.41, 13.18, 8.21], [14.8, 0.76, 14.16], [5.59, 10.88, 6.2], [8.41, 2.42, 2.56], [7.14, 1.44, 13.84], [13.56, 10.91, 11.32], [11.73, 1.52, 13.33], [4.42, 13.36, 12.77], [2.36, 4.08, 6.77], [4.03, 8.02, 0.98], [12.43, 7.56, 8.97], [1.92, 12.61, 8.58]]}}, "density": {"method": "The volume that VASP's r²SCAN+rVV10 gave after the learned potential's quench.", "known_error": "It was about 4% under the measured density in 32 chalcogenide glasses and films.", "g_per_cm3": 5.81}, "thermal_conductivity": {"method": "Calculated by the harmonic theory of Allen and Feldman, in r²SCAN+rVV10 without spin, by our plane-wave PAW DFT code. That relaxed the cell's atoms again at its volume, to 0.003 eV/Å, and found its force constants by perturbation theory, at 300 eV and Γ. They were interpolated to 4×4×4 wavevectors. The long-ranged forces of the Born charges are left out in this cell, and the levels there are smeared by 0.05 eV. A mode's diffusivity sums its couplings to the others by the heat flux, and we gave that sum's delta function a Gaussian's standard deviation of 0.29 meV, which is four spacings of the lower half of the modes. The modes have Bose–Einstein statistics, and the structure is frozen at every temperature. Anharmonicity, the long free paths of sound waves, any electrons' heat and a film's interfaces are left out.", "known_error": "It usually reads low, and it failed its check on changes. For about 35 chalcogenide glasses and films at room temperature, it gave a median of about 0.75 of the measured value, and 0.6 to 1.15 for eight in ten. Most bulk selenides read about 0.7, as did Ge₂Sb₂Te₅, the best-measured film, while one laboratory's films and two Te-rich glasses mostly read high. It followed the changes among bulk Ge–Ga–Se glasses, but among like tellurides it did worse than assuming none. Other temperatures are unchecked, and many such glasses soften or crystallise below 600 K.", "cautions": ["Some of these results are doubtful; see the notes after them."], "at_300_k_w_per_m_k": 0.17, "along_x_y_and_z_at_300_k_w_per_m_k": [0.151, 0.163, 0.197], "by_temperature_w_per_m_k": {"100 K": 0.16, "150 K": 0.166, "200 K": 0.168, "250 K": 0.17, "300 K": 0.17, "400 K": 0.171, "500 K": 0.171, "600 K": 0.171}, "notes_on_the_results": {"cautions": ["In this cell, some interpolated modes away from Γ are imaginary, and are left out.", "Its response to a field was very uneven, or off by over 10% by the program's estimate, so it was run again without the field."]}}, "notes_on_the_results": {"remarks": ["3 of the 6 melts showed Bragg peaks at first, and ended amorphous only when cooled again, faster.", "1 of the 6 melts ended with crystallites or stacked layers, and is left out."]}, "run_times": ["r²SCAN+rVV10 relaxation, perturbation theory with a field and Allen–Feldman sums in our DFT code (98 atoms): 1,259 s on 16 vCPUs (AMD EPYC).", "r²SCAN+rVV10 relaxation, perturbation theory and Allen–Feldman sums in our DFT code (98 atoms): 906 s on 16 vCPUs (AMD EPYC)."]}